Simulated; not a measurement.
{"formula": "Sc6Ru5Ga", "space_group": "Immm", "property": "Bader charges", "method": {"name": "r²SCAN, with Bader's analysis of the density", "program": "our DFT code", "known_error": "In our tests on over 100 crystals, our DFT code's and VASP's mean charges of an element differed by 0.01 e in the median, and by about 0.3 e at most, in perchlorates, where our DFT code's match a calculation with all the electrons."}, "notes": ["Sites are numbered by element in the order of the structure's list, and are given only where an element's atoms differ by 0.05 e or more.", "A Bader charge is not an oxidation state: in a salt it's usually smaller, and in an alloy it also counts how the atoms share the space.", "Our own script averages the atoms' charges, and gives any maximum of the density on a bond between two like atoms of a non-metal or metalloid to those atoms.", "Electrons between the atoms, as in an electride, count as an atom's unless the density has a maximum there."], "values": {"mean_charges_e": {"Sc": 1.48, "Ru": -1.57, "Ga": -1.03}, "charges_of_unlike_sites_e": {"Ru1": -1.61, "Ru2": -1.55, "Ru3": -1.58}, "mean_basin_volumes_Å3": {"Sc": 10.2, "Ru": 23.3, "Ga": 21.4}}, "structure": {"cell": {"a": 4.54, "b": 6.467, "c": 13.579}, "sites": [["Sc", "4g", 0, 0.236, 0], ["Sc", "8l", 0, 0.257, 0.3286], ["Ru", "2b", 0, 0.5, 0.5], ["Ru", "4i", 0, 0, 0.1674], ["Ru", "4j", 0.5, 0, 0.338], ["Ga", "2c", 0.5, 0.5, 0]], "relaxed_in": "r²SCAN", "starting_structure": "a calculated one from the Alexandria database"}, "ground_state": {"method": "r²SCAN", "program": "our DFT code", "energy_above_hull_meV_per_atom": 0, "magnetic_order": "none"}, "run_times": {"this_property": ["Our DFT code, r²SCAN single point with Bader charges (12 atoms, 480 k-points): 17 s on 16 vCPUs (AMD EPYC)."]}}